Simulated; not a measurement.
{"material": "amorphous Si₅₁Al₄₉ oxynitride with 29% N", "family": "silicate glasses and oxynitrides", "design": {"base": "Si", "second": "Al", "second_percent": 49, "third": null, "third_percent": 0, "fourth": null, "fourth_percent": 0, "nitrogen": 29}, "nominal_atomic_percent": {"Al": 19.35, "N": 17.55, "O": 42.97, "Si": 20.14}, "method": "The learned potential PET-MAD-S 1.6 cooled 6 melts of about 100 atoms (starting temperature 4000 to 4200 K) at 88 to 92 K/ps, with its pressure corrected to DFT's, to 45% of their starting temperature, and then to 300 K in a few ps. r²SCAN+rVV10 then relaxed each glass's atoms and volume at 0 K. Springs kept the hot anions from pairing. So fast a quench leaves more disorder than a real glass has, and the composition may really crystallise or unmix. VASP then calculated the cells in r²SCAN+rVV10 at one k-point, without spin. A cell counts as relaxed if no force is over 0.15 eV/Å. A learned potential proposes how the ions follow a strain or a field, and directions in which it slides are pinned. That can leave one cell's modulus a fifth too high. The moduli are Voigt's averages, an upper bound. Neighbours are counted within 1.32 times the cation's usual distance to its three nearest anions, and their means are over the cations. The mean bond length averages each kind of bond's median. The formation energy is from the elements' crystals and molecules, whose runs had their own cutoff and k-meshes, with no correction. The electrons' responses are plain r²SCAN's. The spectrum is of independent electrons on a finer mesh, with the empty bands raised by HSE06's shift. Tauc's line is fitted where α is 30,000 to 200,000 per cm, and no gap is given where it ends well below the cells' lowest transitions. The index is at 633 nm, from ε∞ in a finite field, with that spectrum's dispersion.", "check_against_measurements": {"summary": "Against measurements on dense films and bulk glasses of oxides and oxynitrides, this method's mean error, and its root-mean-square error in a change, were: density 1% low and 5% (45 cases); Young's modulus 18% low and 21% (29 cases); index 1% high and 3% (34 cases); dielectric constant κ 3% low and 37% (76 cases); Tauc gap 13% low and 23% (31 cases, and 1 with no value). Over amorphous materials of all sorts, they were 1% high and 2% for 50 bond lengths, and 1% high and 13% for 53 coordination numbers. No formation energy or thermal conductivity was compared.", "properties": {"density": {"bar": "met", "least_change_taken_as_resolved": "12%"}, "Young's modulus": {"bar": "missed, with an error in a change of 21% (23% among films), against a bar of 11% and 64% for predicting no change", "least_change_taken_as_resolved": "26%"}, "refractive index": {"bar": "missed, with an error in a change of 4.1% among films, against a bar of 3.5% and 19% for predicting no change", "least_change_taken_as_resolved": "7%"}, "dielectric constant κ": {"bar": "missed, with an error in a change of 37% (45% among films), against a bar of 15% and 90% for predicting no change", "least_change_taken_as_resolved": "45%"}, "Tauc gap": {"bar": "missed, with an error in a change of 23%, against a bar of 9% and 39% for predicting no change", "least_change_taken_as_resolved": "26%"}, "mean bond length": {"bar": "missed, with an error in a change of 2.7% among films, against a bar of 2% and 22% for predicting no change", "least_change_taken_as_resolved": "4%"}, "mean coordination number": {"bar": "missed, with an error in a change of 13% (15% among films), against a bar of 10% and 69% for predicting no change", "least_change_taken_as_resolved": "17%"}}}, "density_g_per_cm3": {"mean": 2.868, "standard_error": 0.02, "cells": 6}, "youngs_modulus_gpa": {"mean": 143.996, "standard_error": 3.824, "cells": 6}, "refractive_index": {"mean": 1.724, "standard_error": 0.007, "cells": 4}, "static_dielectric_constant": {"mean": 7.223, "standard_error": 0.165, "cells": 4}, "tauc_gap_ev": {"mean": 5.442, "standard_error": 0.049, "cells": 4}, "mean_coordination": {"mean": 4.19, "standard_error": 0.02, "cells": 6}, "mean_bond_length_angstrom": {"mean": 1.755, "standard_error": 0.002, "cells": 6}, "formation_energy_ev_per_atom": {"mean": -2.457, "standard_error": 0.007, "cells": 6}, "reuss_lower_bound_on_youngs_modulus_gpa": 130.393, "neighbours": {"Al": {"N": {"number": 1.436, "median_distance_angstrom": 1.877}, "O": {"number": 2.923, "median_distance_angstrom": 1.816}}, "N": {"Al": {"number": 1.6, "median_distance_angstrom": 1.877}, "Si": {"number": 1.686, "median_distance_angstrom": 1.716}}, "O": {"Al": {"number": 1.326, "median_distance_angstrom": 1.816}, "Si": {"number": 1.186, "median_distance_angstrom": 1.641}}, "Si": {"N": {"number": 1.475, "median_distance_angstrom": 1.716}, "O": {"number": 2.55, "median_distance_angstrom": 1.641}}}, "spectrum": {"note": "Near and below the gap it includes the defect states that so fast a quench leaves.", "photon_energy_ev": [4.4, 4.9, 5.4, 5.9, 6.4, 6.9, 7.4, 7.9, 8.4], "epsilon_2": [0.001, 0.023, 0.046, 0.104, 0.214, 0.442, 0.735, 1.102, 1.509]}, "notes_on_the_results": {"remarks": ["HSE06's highest filled and lowest empty levels at Γ, which may be a defect's, lie 4.77, 4.26, 4.88, 4.72 eV apart in the cells. It puts the six levels on each side of the gap 0.96 eV further apart, on average, than r²SCAN does.", "Tauc's line is fitted to the cells' mean r²SCAN spectrum of independent electrons, raised by that much, where α is 30,000 to 200,000 cm⁻¹. α first reaches 10,000 cm⁻¹ at 5.70 eV and 100,000 cm⁻¹ at 7.10 eV.", "The cells' own indices are 1.704, 1.735, 1.731, 1.725, and those cells' mean density is 2.860 g/cm³."]}, "run_times": ["melt and quench on the learned potential PET-MAD-S 1.6 (with VASP's single points, to correct its pressure), 6 runs (99 to 101 atoms): 4,730 to 7,321 s each on 4 vCPUs (AMD EPYC).", "r²SCAN+rVV10 relaxation in VASP, 6 runs (99 to 101 atoms): 180 to 434 s each on 16 vCPUs (AMD EPYC, Intel Xeon).", "r²SCAN response to a field in VASP, 4 runs (99 to 101 atoms): 401 to 999 s each on 16 vCPUs (AMD EPYC, Intel Xeon).", "r²SCAN+rVV10 force constants in VASP, 4 runs (99 to 101 atoms): 348 to 660 s each on 16 vCPUs (AMD EPYC, Intel Xeon).", "r²SCAN+rVV10 elastic constants in VASP, 6 runs (99 to 101 atoms): 532 to 988 s each on 16 vCPUs (AMD EPYC, Intel Xeon).", "HSE06 levels in VASP, 4 runs (99 to 101 atoms): 73 to 127 s each on 16 vCPUs (AMD EPYC, Intel Xeon).", "r²SCAN optical spectrum in VASP, 4 runs (99 to 101 atoms): 470 to 694 s each on 16 vCPUs (AMD EPYC)."]}